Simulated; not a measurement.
{"formula": "Y3Fe2Al4", "space_group": "P-1", "property": "orbital make-up of the electronic states", "method": {"name": "r²SCAN, with Löwdin's projections of the states", "program": "our DFT code", "known_error": "In our tests on 61 crystals, our DFT code and VASP agreed within 0.05 eV on a centre and 1 point on a share nine times in ten, but another choice of orbitals often changes a share by 10 to 60% of itself, and typically moves a centre by 0.1 eV, or by 0.3 for an early metal's d and 0.7 for a metal's p."}, "notes": ["Our DFT code projects the states on free atoms' orbitals, made orthogonal by Löwdin's method, and our own script averages over energy, so counts and shares are approximate.", "A shell's centre is the mean energy of the middle 80% of its filled states, over all its element's atoms, and its marks are the means around their 10% and 90% points. Its count includes its share of the bonds, so a formally empty shell has one too.", "Energies are from the Fermi level, and states are counted down to −12 eV, or −17 for Y 4d and Al 3p. A shell may have gaps between its marks, so its centre is a mean and needn't be a level. Weight in a distant band can pull a mark far out, and the centre too.", "Densities of states are of both spins, and are converged to about 5%, except beside narrow peaks and in dips. Those at the Fermi level are averaged over about 0.1 eV, so beside a steep edge they take in its tail.", "The rest of the states lies in shells that aren't named, such as most elements' outer s, or in no orbital, as between the atoms. Most metals' empty p shells aren't projected on, so their neighbours' counts and shares take in part of that weight.", "The d shell of Y is wide enough to take in part of the neighbours' states, so its weight in the filled states and at the Fermi level can be too high.", "The remaining notes are on the crystal's structure and ground state.", "r²SCAN puts the magnetic metals Cr, Fe and Co too low in energy beside many of their compounds, so one that has been made can seem unstable, most of all where that element is among its competing phases.", "r²SCAN can give a metal moments that are too large, or that the real one lacks, and can choose the wrong order."], "structure": {"cell": {"a": 5.419, "b": 5.41, "c": 13.463, "alpha": 89.34, "beta": 89.07, "gamma": 61.02}, "sites": [["Y", "2i", 0.1665, 0.1676, 0.2064], ["Y", "2i", 0.1684, 0.1661, 0.4575], ["Y", "2i", 0.4924, 0.5007, 0.8783], ["Fe", "1a", 0, 0, 0], ["Fe", "1c", 0, 0.5, 0], ["Fe", "2i", 0.3336, 0.3345, 0.6679], ["Al", "1d", 0.5, 0, 0], ["Al", "1h", 0.5, 0.5, 0.5], ["Al", "2i", 0.1571, 0.1787, 0.8382], ["Al", "2i", 0.1675, 0.6659, 0.3325], ["Al", "2i", 0.3307, 0.8371, 0.6683]], "relaxed_in": "r²SCAN", "starting_structure": "a guess, made by putting other elements into another crystal's structure, and relaxing or resizing it with learned potentials"}, "values": {"filled_shells": {"Y 4d": {"electrons_per_atom": 2.2, "centre_eV": -1.93, "lower_mark_eV": -5.1, "upper_mark_eV": -0.3}, "Fe 3d": {"electrons_per_atom": 6.7, "centre_eV": -2.57, "lower_mark_eV": -3.9, "upper_mark_eV": -0.6}, "Al 3p": {"electrons_per_atom": 2.4, "centre_eV": -2.8, "lower_mark_eV": -6.3, "upper_mark_eV": -0.7}}, "states_at_the_fermi_level_per_eV_per_atom": 0.63, "mean_states_per_eV_per_atom_in_ranges_from_the_fermi_level": {"−1.5 to 0 eV": 0.77, "−0.3 to 0 eV": 0.61, "0 to 0.3 eV": 0.73, "0 to 1.5 eV": 0.77}, "shares_at_the_fermi_level_percent": {"Y 4d": 40, "Fe 3d": 31, "Al 3p": 18, "the rest": 11}, "states_at_the_fermi_level_per_eV_per_atom_of_its_element": {"Y 4d": 0.75, "Fe 3d": 0.87, "Al 3p": 0.26}}, "ground_state": {"method": "r²SCAN", "program": "our DFT code", "energy_above_hull_meV_per_atom": 35, "magnetic_order": "ferromagnetic"}, "notes_on_the_results": {"notes": ["Within 1.5 eV of the Fermi level the density of states, per eV and atom and averaged over about 0.1 eV, is highest (0.97) at −1.10 eV. Within 1.5 eV of the Fermi level it is lowest (0.59) at −0.35 eV."]}, "run_times": {"this_property": ["Our DFT code, r²SCAN single point with density of states (18 atoms, 192 k-points, 980-point k-mesh for the density of states, spin-polarised): 14 min on 16 vCPUs (AMD EPYC)."]}}